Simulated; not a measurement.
{"material": "amorphous SiO₂/largely crystalline HfO₂ with an oxide layer of 75% Y and 25% P", "family": "dipole layers between amorphous silica and largely crystalline hafnia", "design": {"dopant": "P", "codopant": "Y", "share": 75}, "added_cations_1e14_per_cm2": {"P": 1.81, "Y": 5.44}, "method": "Learned potentials made this structure. NEP89 quenched the two films, and PET-MAD relaxed them, and then, with every mass set to 25 u, melted the middle of the stack at 5000 K, held it at 3200 K for 4.5 ps, cooled it to 1400 K in 9 ps and then to 100 K, and relaxed it. r²SCAN at 500 eV (PAW, Γ point, dipole correction) then relaxed it for up to 12 steps, towards 0.12 eV/Å. Atoms tagged 0 stayed where the potentials put them, and those tagged 2 moved as one body. The undoped stacks' and crystalline oxides' values were calculated beforehand in the DFT code, with the same PAW files. A threshold shift is the vacuum step of a blank, which is the same stack with a layer of HfO₂, less this stack's. In trials with P alone, no chain of bonds joined the silica to the hafnia in 3 of 16 cells. The shift of such a cell is that of two separate faces with the oxide between them, and not of a bonded gate stack.", "check_against_measurements": "This method missed its check: for six elements, differences between mean shifts were 0.32 V off, where 0.25 was allowed and predicting no change gives 0.44. That supports a large change's direction, and not its size. The other quantities are unchecked. No measured shift was compared for P. Measured with Y alone, in other stacks: −0.14 V for 0.1 nm of its oxide, and −0.22 V for 0.7 nm (Zheng et al., IEEE Transactions on Electron Devices, 2022).", "limits": "There is no silicon channel, gate metal or fixed charge, and the layer was put at the interface by hand. The potentials have no explicit long-range electrostatics. PET-MAD's energies favour large dipoles more than r²SCAN's do, so it probably exaggerates differences between layers. The slab's free faces can set its gap. The melt's height is fixed by an assumed volume for each oxide, which the added thickness mostly repeats.", "note": "This is one small glass. Its step scatters from glass to glass by 0.6 to 1.2 V, depending on the layer, so only the mean of many is a prediction. A state's shares are as the DFT code divides it among the atoms, and another division would give other shares.", "zero_of_the_shifts": "The blank only adds HfO₂ to HfO₂, which should shift nothing, yet its vacuum step lies 0.26 ± 0.05 V from that of the stack with no layer, for an unknown cause. So the zero of these shifts is unsure by about that much, and those from the blank were mostly more negative than the measured ones.", "threshold_shift_of_all_cells_V": {"mean": -0.339, "standard_error": 0.076, "cells": 128, "mean_from_the_stack_with_no_layer": -0.074}, "r2SCAN": {"vacuum_step_hafnia_less_silica_eV": -1.189, "slab_gap_eV": 4.25, "highest_filled_state_shares": {"O": 0.96, "Si": 0.0, "Hf": 0.04, "P": 0.0, "Y": 0.0}, "lowest_empty_state_shares": {"O": 0.42, "Si": 0.01, "Hf": 0.55, "P": 0.0, "Y": 0.02}, "threshold_shift_V": -0.041, "largest_force_left_eV_per_angstrom": 1.659, "dopants": {"P": {"effective_coordination_number": 3.94, "oxygen_bond_angstrom": 1.554, "share_of_its_oxygens_on_Si": 0.12, "share_of_its_oxygens_on_Hf": 0.38}, "Y": {"effective_coordination_number": 4.97, "oxygen_bond_angstrom": 2.256, "share_of_its_oxygens_on_Si": 0.28, "share_of_its_oxygens_on_Hf": 0.6}}, "Si_O_Si_bridges": 44, "oxygens_on_one_Si": 8, "O_O_bonds": 0}, "structure_from_the_learned_potentials": {"cell_angstrom": [10.5, 10.5, 29.0], "elements": "O Si O O Si Si O O O O O Si O Si O Si O O Si O O O O Si Si O Si O Si O Si O O O Si Si O O Si O O O Si O Si O Si Si Si O O O Si Si O O O Si O O O O O O O Si O O O O O O O O O Hf Hf O O O O O O O O Hf O O O O O O O Hf O O O O O O Hf Hf O O O O Hf O Hf Hf O O O Hf Hf O O O O Hf O O O Hf O Hf O O O Hf Hf Hf O Hf O Hf O Hf Hf Hf Hf O O Hf O O O O P O O O O Y O O Y O Y P O O Y Y Y O", "tags": "1000001100100110001011011011110010101011100100010011000011100010000010102122111222221221122212122111122111111221111212211121222222222211112211111111111111111111111111", "positions_angstrom": [[8.98, 9.444, 9.494], [5.124, 1.172, 6.053], [5.323, 3.706, 8.391], [8.865, 1.651, 5.756], [7.66, 2.62, 6.275], [10.136, 1.412, 6.726], [9.92, 2.252, 13.897], [3.537, 0.482, 10.343], [8.237, 4.099, 6.023], [4.528, 6.225, 8.397], [10.118, 9.922, 11.974], [8.641, 9.618, 7.883], [7.549, 8.554, 5.032], [3.526, 1.337, 11.762], [2.71, 2.755, 11.64], [0.167, 6.698, 8.417], [8.772, 8.165, 7.181], [3.753, 8.69, 8.858], [2.77, 9.982, 9.283], [9.89, 0.076, 7.605], [8.815, 3.553, 9.887], [5.051, 1.743, 12.24], [0.75, 8.021, 7.621], [0.18, 6.139, 11.491], [10.246, 10.127, 10.352], [2.434, 0.303, 7.917], [6.712, 7.109, 10.865], [7.968, 7.778, 11.536], [2.131, 3.95, 10.732], [3.328, 4.413, 9.784], [5.025, 7.752, 8.442], [9.002, 6.321, 5.213], [6.386, 1.788, 10.1], [10.246, 2.674, 7.755], [8.464, 1.432, 14.032], [6.013, 2.256, 8.588], [9.002, 10.448, 14.57], [3.163, 4.462, 6.994], [10.089, 2.685, 9.388], [7.183, 3.533, 11.965], [7.62, 1.15, 12.623], [3.552, 1.296, 5.673], [1.809, 5.321, 6.692], [2.754, 0.517, 12.885], [9.44, 5.14, 6.241], [1.423, 5.681, 8.245], [2.34, 0.419, 6.307], [8.135, 4.494, 11.015], [8.935, 7.883, 5.573], [7.305, 10.165, 7.159], [1.284, 9.653, 9.927], [7.114, 5.587, 10.403], [4.047, 4.688, 8.386], [1.264, 8.144, 6.072], [5.156, 1.198, 7.691], [0.493, 4.634, 5.971], [6.195, 7.898, 9.539], [6.554, 2.032, 11.713], [10.079, 1.234, 10.086], [9.471, 5.82, 7.719], [0.996, 1.225, 5.902], [10.416, 8.448, 5.168], [9.363, 5.204, 11.819], [2.024, 6.709, 5.825], [6.22, 2.295, 5.563], [6.49, 9.203, 6.11], [7.465, 2.416, 7.879], [5.609, 8.139, 6.966], [10.462, 6.835, 10.014], [2.268, 9.375, 5.785], [0.921, 3.414, 9.854], [5.518, 10.246, 5.376], [4.345, 4.964, 23.918], [5.439, 4.836, 20.345], [6.829, 10.212, 22.151], [8.304, 3.213, 23.538], [9.727, 6.819, 19.884], [5.264, 6.524, 18.338], [8.911, 1.392, 18.354], [1.58, 3.21, 22.152], [4.347, 8.462, 23.915], [6.826, 3.214, 22.155], [9.552, 3.221, 21.95], [4.348, 1.462, 23.915], [7.822, 6.683, 19.45], [5.714, 4.964, 22.445], [4.305, 10.215, 21.958], [9.21, 4.565, 15.359], [0.243, 3.496, 17.741], [1.58, 6.709, 22.154], [1.905, 1.458, 23.965], [9.599, 1.465, 23.904], [3.118, 1.248, 19.65], [0.466, 4.96, 22.437], [3.924, 9.719, 17.769], [7.159, 8.464, 23.966], [1.904, 4.957, 23.967], [0.451, 1.444, 20.3], [0.247, 8.519, 20.285], [8.006, 3.578, 19.412], [0.278, 3.301, 15.639], [0.469, 8.459, 22.435], [4.301, 6.715, 21.96], [5.654, 1.551, 20.303], [5.506, 8.425, 20.179], [6.402, 10.418, 18.418], [6.97, 1.789, 18.779], [2.924, 4.838, 19.78], [3.9, 6.896, 19.774], [0.47, 1.459, 22.434], [7.16, 1.462, 23.965], [1.067, 5.538, 16.028], [2.257, 3.375, 15.12], [1.47, 10.166, 19.851], [4.09, 3.22, 19.754], [1.905, 8.461, 23.966], [7.581, 2.147, 15.162], [6.828, 6.712, 22.156], [1.582, 10.21, 22.149], [9.404, 6.377, 16.341], [1.008, 10.032, 17.941], [7.436, 5.642, 16.905], [9.598, 4.965, 23.911], [9.926, 2.996, 19.524], [9.6, 8.461, 23.906], [8.305, 6.711, 23.539], [4.3, 3.218, 21.96], [9.552, 6.714, 21.95], [7.158, 4.962, 23.968], [3.05, 3.209, 23.544], [8.306, 10.211, 23.536], [5.717, 1.462, 22.444], [9.555, 10.213, 21.95], [3.052, 10.209, 23.541], [8.625, 8.386, 17.248], [6.689, 5.094, 18.749], [2.988, 8.888, 20.101], [1.636, 5.241, 18.085], [3.052, 6.709, 23.544], [5.718, 8.463, 22.443], [4.575, 10.218, 19.633], [10.376, 6.378, 18.081], [0.15, 4.947, 20.168], [2.495, 10.434, 16.603], [6.497, 8.134, 14.032], [4.732, 3.742, 15.562], [6.149, 5.697, 13.861], [3.598, 1.601, 16.257], [5.509, 7.062, 13.538], [4.054, 7.155, 14.037], [3.072, 3.719, 17.484], [1.533, 5.199, 11.584], [1.878, 9.294, 15.106], [6.88, 4.232, 15.184], [0.738, 1.214, 15.922], [9.972, 7.632, 14.989], [6.678, 8.22, 18.122], [5.441, 7.112, 11.94], [8.759, 8.501, 13.288], [3.462, 3.125, 16.07], [5.662, 3.239, 18.255], [2.545, 6.925, 18.326], [0.835, 0.392, 13.672], [1.744, 7.166, 14.456], [9.557, 10.336, 16.852], [0.418, 7.218, 12.66]]}, "structure_after_r2SCAN": {"cell_angstrom": [10.5, 10.5, 29.0], "elements": "O Si O O Si Si O O O O O Si O Si O Si O O Si O O O O Si Si O Si O Si O Si O O O Si Si O O Si O O O Si O Si O Si Si Si O O O Si Si O O O Si O O O O O O O Si O O O O O O O O O Hf Hf O O O O O O O O Hf O O O O O O O Hf O O O O O O Hf Hf O O O O Hf O Hf Hf O O O Hf Hf O O O O Hf O O O Hf O Hf O O O Hf Hf Hf O Hf O Hf O Hf Hf Hf Hf O O Hf O O O O P O O O O Y O O Y O Y P O O Y Y Y O", "tags": "1000001100100110001011011011110010101011100100010011000011100010000010102122111222221221122212122111122111111221111212211121222222222211112211111111111111111111111111", "positions_angstrom": [[8.974, 9.454, 9.49], [5.124, 1.172, 6.053], [5.323, 3.706, 8.391], [8.865, 1.651, 5.756], [7.66, 2.62, 6.275], [10.136, 1.412, 6.726], [9.508, 2.04, 13.654], [3.576, 0.511, 10.253], [8.237, 4.099, 6.023], [4.528, 6.225, 8.397], [10.144, 9.949, 11.874], [8.641, 9.618, 7.883], [7.549, 8.554, 5.032], [3.442, 1.335, 11.671], [2.455, 2.64, 11.527], [0.167, 6.698, 8.417], [8.772, 8.165, 7.181], [3.753, 8.69, 8.858], [2.787, 9.979, 9.26], [9.89, 0.076, 7.605], [8.679, 3.544, 9.863], [4.892, 1.96, 12.14], [0.75, 8.021, 7.621], [0.139, 6.083, 11.446], [10.265, 10.168, 10.268], [2.434, 0.303, 7.917], [6.558, 7.1, 10.915], [7.824, 7.728, 11.58], [2.049, 3.949, 10.687], [3.294, 4.351, 9.764], [5.025, 7.752, 8.442], [9.002, 6.321, 5.213], [6.355, 1.725, 10.063], [10.246, 2.674, 7.755], [8.134, 1.175, 13.93], [6.013, 2.256, 8.588], [8.657, 10.198, 14.378], [3.163, 4.462, 6.994], [10.005, 2.738, 9.371], [7.177, 3.415, 12.009], [7.303, 0.936, 12.527], [3.552, 1.296, 5.673], [1.809, 5.321, 6.692], [2.789, 0.396, 12.752], [9.44, 5.14, 6.241], [1.423, 5.681, 8.245], [2.34, 0.419, 6.307], [8.044, 4.46, 11.04], [8.935, 7.883, 5.573], [7.305, 10.165, 7.159], [1.292, 9.663, 9.886], [6.929, 5.536, 10.558], [4.047, 4.688, 8.386], [1.264, 8.144, 6.072], [5.156, 1.198, 7.691], [0.493, 4.634, 5.971], [6.19, 7.876, 9.536], [6.428, 1.982, 11.649], [10.092, 1.281, 10.055], [9.471, 5.82, 7.719], [0.996, 1.225, 5.902], [10.416, 8.448, 5.168], [9.318, 5.157, 11.776], [2.024, 6.709, 5.825], [6.22, 2.295, 5.563], [6.49, 9.203, 6.11], [7.465, 2.416, 7.879], [5.609, 8.139, 6.966], [10.425, 6.827, 10.002], [2.268, 9.375, 5.785], [0.754, 3.597, 9.836], [5.518, 10.246, 5.376], [3.774, 4.596, 23.204], [4.901, 4.435, 19.639], [6.258, 9.845, 21.437], [7.733, 2.845, 22.824], [9.133, 6.515, 19.179], [4.652, 6.159, 17.638], [8.418, 1.002, 17.881], [1.008, 2.842, 21.438], [3.776, 8.094, 23.201], [6.256, 2.846, 21.441], [8.981, 2.854, 21.236], [3.776, 1.095, 23.201], [7.254, 6.298, 18.827], [5.144, 4.596, 21.731], [3.734, 9.847, 21.244], [8.722, 4.338, 14.944], [-0.256, 3.158, 17.261], [1.009, 6.342, 21.44], [1.334, 1.09, 23.251], [9.028, 1.097, 23.19], [2.611, 0.676, 18.66], [-0.105, 4.592, 21.723], [3.643, 9.121, 17.076], [6.588, 8.096, 23.252], [1.333, 4.59, 23.253], [-0.009, 1.093, 19.626], [-0.29, 8.171, 19.599], [7.45, 3.248, 18.628], [-0.124, 3.165, 15.246], [-0.102, 8.091, 21.721], [3.73, 6.347, 21.246], [5.123, 1.224, 19.499], [4.998, 8.024, 19.498], [5.922, 10.068, 17.651], [6.469, 1.448, 17.874], [2.434, 4.49, 19.14], [3.342, 6.589, 19.076], [-0.101, 1.091, 21.72], [6.589, 1.094, 23.251], [0.814, 4.947, 15.491], [1.847, 2.798, 14.478], [1.031, 9.808, 19.238], [3.646, 2.881, 18.956], [1.334, 8.093, 23.252], [7.22, 1.828, 15.104], [6.258, 6.345, 21.442], [1.011, 9.842, 21.435], [8.709, 6.177, 15.861], [0.601, 9.471, 17.378], [6.744, 5.446, 16.231], [9.027, 4.597, 23.197], [9.328, 2.631, 18.963], [9.029, 8.093, 23.192], [7.734, 6.343, 22.825], [3.729, 2.85, 21.246], [8.981, 6.346, 21.236], [6.587, 4.595, 23.254], [2.479, 2.841, 22.83], [7.735, 9.843, 22.822], [5.146, 1.094, 21.73], [8.984, 9.846, 21.236], [2.481, 9.841, 22.827], [8.031, 8.032, 16.896], [6.155, 4.827, 18.112], [2.517, 8.499, 19.416], [1.115, 4.834, 17.592], [2.48, 6.341, 22.83], [5.147, 8.095, 21.729], [4.209, 9.8, 18.952], [9.807, 5.912, 17.422], [-0.378, 4.62, 19.53], [2.154, 10.185, 16.263], [6.227, 7.679, 14.374], [4.228, 3.486, 14.961], [5.754, 5.4, 13.341], [3.364, 1.238, 15.692], [5.228, 6.862, 13.478], [3.794, 6.956, 13.995], [2.568, 3.262, 16.895], [1.524, 5.202, 11.588], [1.614, 9.18, 14.683], [6.402, 3.911, 14.672], [0.415, 0.964, 15.669], [9.802, 7.511, 14.938], [5.824, 7.891, 16.868], [5.256, 7.359, 11.935], [9.02, 8.403, 13.057], [3.044, 2.724, 15.471], [5.146, 2.957, 17.491], [1.962, 6.574, 17.614], [0.842, 0.516, 13.482], [1.539, 6.959, 14.484], [9.179, 9.88, 16.52], [0.34, 7.171, 12.602]]}, "run_times": ["melt and quench of 2 cells with the learned potential PET-MAD, 64 runs (166 atoms): 2,109 to 5,119 s each on 4 vCPUs (AMD EPYC, Intel Xeon).", "r²SCAN relaxation, 128 runs (166 atoms): 110 to 1,414 s each on 16 vCPUs (AMD EPYC, Intel Xeon).", "HSE06 single point, 4 runs (166 atoms): 738 to 1,141 s each on 16 vCPUs (Intel Xeon)."]}